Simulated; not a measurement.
{"case": "Si in place of Al or Ga at the interface of Al₀.₂₅Ga₀.₇₅N on GaN(0001)", "method": "The results below are calculated by density functional theory, and not measured. Each follows the name of its functional. The learned potential PET-MAD relaxed 101 starting structures. From its lowest and displacements of the best, r²SCAN in our DFT code (PAW, 500 eV, Gaussian smearing of 0.1 eV) relaxed 22 to 0.02 eV/Å on a shifted 4×4 k-mesh, and gave the listed sites' values on 10×10. The cell keeps the clean superlattice's size. HSE06, also in our DFT code, ran on the whole cell at r²SCAN's structures. Its value is its difference from r²SCAN on 4×4, added to r²SCAN's. Taking that on 3×3 instead moves the energies and shifts that are given by up to 0.01 eV. Band edges are the bulk crystal's in the same functional, placed in the cell by the potential at its atoms. For the lower density, only each region's lowest site, and any undistorted rival of a distorted one, were relaxed again by r²SCAN in a wider cell, with spin where they had it and values on 5×5. The meshes leave a change of under about 0.03 eV between the densities unresolved. A site has spin only where a moment is given. Nothing has spin–orbit coupling.", "check_against_measurements": "Eight partition energies, of B, P and As between Si or Ge and SiGe and of Be and Zn at junctions on GaAs and InP, were compared with values worked out from measured concentrations, after scaling to the measured alloy where that differed. r²SCAN had the preferred side right in all eight and missed them by 0.05 eV (root mean square), and HSE06 by 0.07 eV, against 0.12 eV for guessing no preference. Arsenic was tested only against Ge, and the values on Si are means over two ordered alloys, of which that with 25% Ge gave P no preference. No measurement tested the segregation energies to the interface itself, the shifts, the offsets, any interstitial, any other dopant or host, or any other sort of junction.", "numerical_checks": "In 13 cases at such junctions, r²SCAN single points in VASP came within 0.02 eV of our DFT code's for one segregation energy each and any shift, and a finer k-mesh moved those by up to 0.02 eV. A longer search found no lower site for that energy. In eight more, with Li, Na, Cu, Br, Tl, Pb, Sc and Cd, r²SCAN in VASP came within 0.03 eV.", "limits": "This is one ordered interface at 0 K, with one dopant atom in each cell. It has no steps, dislocations, vacancies, clusters or second phases, which can dominate a real sample, and nothing tests whether so much of the dopant would dissolve.", "interface": "Calculated figures here are r²SCAN's, unless another method is named. The cell is a coherent (0001) superlattice of 23 Å of GaN and 23 Å of Al₀.₂₅Ga₀.₇₅N, in the wurtzite structure, at r²SCAN's lattice constant of GaN (a = 3.183 Å). The Al₀.₂₅Ga₀.₇₅N is stretched by 0.7% in the plane. The Al₀.₂₅Ga₀.₇₅N is an ordered stand-in for the random alloy, in which every N has one Al and three Ga neighbours. The two interfaces have opposite polarisation charges, and the doped one, in the cell's middle, has the Al₀.₂₅Ga₀.₇₅N on the Ga-polar face. In the clean cell no carriers screen those charges, so an electron's energy changes by −0.09 eV/nm upwards through the GaN and by +0.09 through the Al₀.₂₅Ga₀.₇₅N. These fields depend on the layers' thicknesses, and a dopant's carriers can screen them. The atoms and the period were relaxed in r²SCAN from the ideal lattice's sites. No intermixed or stepped interface was tried, and there are no dislocations.", "definitions": "The segregation energy is that of the cell with Si on the lowest site found at the interface, less that with it on the lowest found in one side's interior, both in place of Al or Ga. It is negative where the dopant prefers the interface, which reaches from about 3.8 Å under the boundary to 2.6 Å over it. The boundary is the height at which GaN, below, meets Al₀.₂₅Ga₀.₇₅N. The energies in sites count from that lowest site at the interface. Every cell is neutral and has one dopant, so in an interior too the dopants form a sheet. Its carriers can pass to the other side, 1 to 2 nm away, so that reference isn't a bulk crystal's at a set Fermi level. The shift is the rise that the dopant gives to the bands of Al₀.₂₅Ga₀.₇₅N against those of GaN, from the electrostatic potential at each side's deep atoms, followed along its slope to the boundary. Only one of the cell's two interfaces is doped. An offset is the edge of Al₀.₂₅Ga₀.₇₅N less that of GaN. Sites that replace different atoms are compared at the chemical potentials that the crystals GaN and AlGa₃N₄ set. It wasn't tried in place of N or as an interstitial, where it may lie lower.", "warnings": ["Some of these results are doubtful; see the notes after them."], "dopant_density_in_1e14_per_cm2": 2.85, "segregation_energy_eV": {"from the interior of GaN": {"r2SCAN": 0.04, "HSE06": 0.04}, "from the interior of Al₀.₂₅Ga₀.₇₅N": {"r2SCAN": 0.0, "HSE06": 0.01}}, "band_offset_shift_eV": {"r2SCAN": null, "HSE06": null}, "lowest_site_at_the_interface": {"relaxed_in": "r2SCAN", "place": "the third atomic layer of GaN", "sort": "in place of Ga", "height_over_the_boundary_A": -3.6, "neighbours": "4 N at 1.78 to 1.80 Å", "replaces_atom": 63}, "partition_energy_eV": {"inside Al₀.₂₅Ga₀.₇₅N less inside GaN": {"r2SCAN": 0.04, "HSE06": 0.03}}, "band_offsets_eV": {"r2SCAN": {"clean": {"valence": -0.21, "conduction": 0.32}}, "HSE06": {"clean": {"valence": -0.21, "conduction": 0.3}}}, "at_a_lower_density_in_r2SCAN": {"dopant_density_in_1e14_per_cm2": 0.95, "segregation_energy_eV": {"from the interior of GaN": 0.05, "from the interior of Al₀.₂₅Ga₀.₇₅N": -0.06}, "band_offset_shift_eV": null, "neighbours_at_the_interface": "4 N at 1.78 to 1.79 Å"}, "sites": [{"relaxed_in": "r2SCAN", "place": "the interior of GaN", "sort": "in place of Ga", "height_over_the_boundary_A": -11.3, "neighbours": "4 N at 1.78 to 1.80 Å", "replaces_atom": 37, "counts_as_the_interface": false, "energy_eV": {"r2SCAN": -0.04, "HSE06": -0.04}}, {"relaxed_in": "r2SCAN", "place": "the fifth atomic layer of GaN", "sort": "in place of Ga", "height_over_the_boundary_A": -6.2, "neighbours": "4 N at 1.78 to 1.80 Å", "replaces_atom": 53, "counts_as_the_interface": false, "energy_eV": {"r2SCAN": -0.01}}, {"relaxed_in": "r2SCAN", "place": "the third atomic layer of GaN", "sort": "in place of Ga", "height_over_the_boundary_A": -3.6, "neighbours": "4 N at 1.78 to 1.80 Å", "replaces_atom": 63, "counts_as_the_interface": true, "energy_eV": {"r2SCAN": 0.0, "HSE06": 0.0}, "band_offset_shift_eV": {"r2SCAN": null, "HSE06": null}}, {"relaxed_in": "r2SCAN", "place": "the third atomic layer of GaN", "sort": "in place of Ga", "height_over_the_boundary_A": -3.6, "neighbours": "4 N at 1.78 to 1.80 Å", "replaces_atom": 61, "counts_as_the_interface": true, "energy_eV": {"r2SCAN": 0.01}, "band_offset_shift_eV": {"r2SCAN": null}}, {"relaxed_in": "r2SCAN", "place": "the first atomic layer of GaN", "sort": "in place of Ga", "height_over_the_boundary_A": -1.0, "neighbours": "4 N at 1.78 to 1.80 Å", "replaces_atom": 71, "counts_as_the_interface": true, "energy_eV": {"r2SCAN": 0.01}, "band_offset_shift_eV": {"r2SCAN": null}}, {"relaxed_in": "r2SCAN", "place": "the second atomic layer of Al₀.₂₅Ga₀.₇₅N", "sort": "in place of Al", "height_over_the_boundary_A": 1.6, "neighbours": "4 N at 1.77 to 1.80 Å", "replaces_atom": 79, "counts_as_the_interface": true, "energy_eV": {"r2SCAN": 0.01, "HSE06": 0.01}, "band_offset_shift_eV": {"r2SCAN": null, "HSE06": null}}, {"relaxed_in": "r2SCAN", "place": "the interior of Al₀.₂₅Ga₀.₇₅N", "sort": "in place of Al", "height_over_the_boundary_A": 11.8, "neighbours": "4 N at 1.77 to 1.80 Å", "replaces_atom": 111, "counts_as_the_interface": false, "energy_eV": {"r2SCAN": 0.0, "HSE06": -0.01}}], "change_in_an_electrons_potential_energy": {"about": "In r²SCAN, with the dopant on that lowest site: the median over the other atoms in slices of 4 Å, against the deep atoms of GaN.", "height_over_the_boundary_A": [-22, -18, -14, -10, -6, -2, 2, 6, 10, 14, 18, 22], "eV": [0.27, 0.23, 0.14, -0.06, -0.54, -0.58, -0.24, 0.02, 0.15, 0.22, 0.26, 0.28]}, "why_null": ["For r²SCAN's shift, HSE06's shift, the lower density's shift and a shift in sites: the doped cell has a partly filled band or bent bands, so that the shift depends on where it's read."], "structures": {"about": "Cartesian positions in Å, both relaxed in r²SCAN. The doped one has the lowest site at the interface, and began from PET-MAD's relaxed structure. Atoms count from 1.", "cell": [[6.3656, 0.0, 0.0], [-3.1828, 5.5127, 0.0], [0.0, 0.0, 46.383]], "boundary_z": 23.05, "clean": ["N -0.001 1.840 0.713", "N -1.591 4.593 0.712", "N 3.182 1.838 0.668", "N 1.589 4.593 0.713", "Ga 1.595 0.922 1.338", "Ga 4.768 0.922 1.338", "Ga -0.001 3.675 1.350", "Ga 3.181 3.670 1.338", "N 1.592 0.920 3.293", "N 4.771 0.920 3.293", "N -0.001 3.675 3.301", "N 3.181 3.673 3.293", "Ga -0.001 1.837 3.931", "Ga -1.594 4.595 3.931", "Ga 3.181 1.838 3.934", "Ga 1.591 4.595 3.931", "N -0.001 1.837 5.886", "N -1.593 4.594 5.886", "N 3.181 1.838 5.888", "N 1.591 4.594 5.886", "Ga 1.590 0.919 6.523", "Ga 4.773 0.919 6.524", "Ga -0.001 3.675 6.521", "Ga 3.181 3.676 6.523", "N 1.590 0.919 8.478", "N 4.773 0.919 8.478", "N -0.002 3.675 8.477", "N 3.181 3.675 8.478", "Ga -0.001 1.838 9.114", "Ga -1.593 4.594 9.114", "Ga 3.181 1.838 9.114", "Ga 1.590 4.594 9.114", "N -0.001 1.838 11.069", "N -1.593 4.594 11.069", "N 3.182 1.838 11.069", "N 1.590 4.594 11.069", "Ga 1.590 0.919 11.705", "Ga 4.773 0.919 11.706", "Ga -0.002 3.675 11.706", "Ga 3.181 3.675 11.705", "N 1.590 0.919 13.660", "N 4.773 0.919 13.660", "N -0.001 3.676 13.660", "N 3.181 3.676 13.660", "Ga -0.001 1.838 14.297", "Ga -1.593 4.594 14.297", "Ga 3.182 1.838 14.297", "Ga 1.590 4.594 14.297", "N -0.001 1.838 16.252", "N -1.592 4.594 16.251", "N 3.181 1.838 16.251", "N 1.590 4.594 16.252", "Ga 1.590 0.919 16.888", "Ga 4.773 0.919 16.888", "Ga -0.001 3.676 16.890", "Ga 3.181 3.676 16.888", "N 1.590 0.919 18.842", "N 4.773 0.919 18.842", "N -0.001 3.676 18.845", "N 3.181 3.676 18.842", "Ga -0.001 1.837 19.480", "Ga -1.594 4.595 19.480", "Ga 3.181 1.838 19.478", "Ga 1.591 4.595 19.480", "N -0.001 1.835 21.436", "N -1.595 4.596 21.436", "N 3.181 1.838 21.430", "N 1.593 4.596 21.436", "Ga 1.592 0.920 22.075", "Ga 4.771 0.920 22.074", "Ga -0.001 3.675 22.064", "Ga 3.182 3.674 22.075", "N 1.621 0.937 24.034", "N 4.742 0.937 24.034", "N -0.001 3.675 24.010", "N 3.182 3.640 24.034", "Ga -0.001 1.838 24.651", "Ga -1.592 4.594 24.651", "Al 3.182 1.838 24.638", "Ga 1.590 4.594 24.651", "N 0.000 1.873 26.607", "N -1.561 4.576 26.607", "N 3.182 1.838 26.532", "N 1.560 4.576 26.607", "Ga 1.597 0.923 27.211", "Ga 4.767 0.923 27.212", "Al 0.000 3.675 27.207", "Ga 3.182 3.668 27.211", "N 1.624 0.938 29.168", "N 4.741 0.938 29.168", "N 0.000 3.675 29.098", "N 3.182 3.637 29.168", "Ga 0.000 1.844 29.773", "Ga -1.586 4.591 29.772", "Al 3.183 1.838 29.773", "Ga 1.586 4.591 29.773", "N 0.000 1.875 31.730", "N -1.559 4.575 31.729", "N 3.183 1.838 31.663", "N 1.559 4.575 31.730", "Ga 1.597 0.922 32.336", "Ga 4.769 0.922 32.336", "Al 0.000 3.675 32.334", "Ga 3.183 3.669 32.336", "N 1.624 0.938 34.292", "N 4.742 0.938 34.292", "N 0.000 3.675 34.224", "N 3.183 3.638 34.292", "Ga 0.000 1.844 34.898", "Ga -1.586 4.591 34.898", "Al 3.183 1.838 34.897", "Ga 1.586 4.591 34.898", "N 0.000 1.876 36.855", "N -1.559 4.575 36.855", "N 3.183 1.838 36.787", "N 1.559 4.575 36.855", "Ga 1.596 0.922 37.460", "Ga 4.769 0.922 37.460", "Al 0.000 3.675 37.459", "Ga 3.182 3.669 37.460", "N 1.623 0.938 39.417", "N 4.742 0.938 39.417", "N 0.000 3.676 39.350", "N 3.182 3.638 39.417", "Ga 0.000 1.844 40.023", "Ga -1.586 4.591 40.023", "Al 3.182 1.838 40.020", "Ga 1.586 4.591 40.023", "N -0.001 1.876 41.980", "N -1.559 4.575 41.980", "N 3.182 1.838 41.909", "N 1.558 4.575 41.980", "Ga 1.597 0.923 42.584", "Ga 4.767 0.923 42.584", "Al -0.001 3.675 42.585", "Ga 3.182 3.668 42.584", "N 1.625 0.939 44.540", "N 4.738 0.939 44.540", "N -0.001 3.675 44.478", "N 3.182 3.635 44.540", "Ga -0.001 1.842 45.144", "Ga -1.589 4.592 45.143", "Al 3.182 1.838 45.152", "Ga 1.587 4.592 45.144"], "doped": ["N -0.003 1.841 0.705", "N -1.593 4.594 0.705", "N 3.180 1.839 0.660", "N 1.587 4.594 0.705", "Ga 1.593 0.923 1.329", "Ga 4.766 0.923 1.329", "Ga -0.003 3.677 1.341", "Ga 3.180 3.671 1.329", "N 1.590 0.921 3.287", "N 4.769 0.921 3.287", "N -0.003 3.677 3.295", "N 3.180 3.674 3.287", "Ga -0.003 1.838 3.921", "Ga -1.596 4.596 3.921", "Ga 3.180 1.839 3.924", "Ga 1.589 4.596 3.921", "N -0.003 1.838 5.881", "N -1.595 4.596 5.881", "N 3.180 1.839 5.883", "N 1.589 4.596 5.881", "Ga 1.588 0.920 6.512", "Ga 4.771 0.920 6.512", "Ga -0.003 3.677 6.509", "Ga 3.180 3.677 6.512", "N 1.588 0.921 8.475", "N 4.771 0.920 8.475", "N -0.004 3.677 8.473", "N 3.179 3.677 8.475", "Ga -0.003 1.840 9.100", "Ga -1.594 4.595 9.100", "Ga 3.179 1.839 9.102", "Ga 1.587 4.595 9.100", "N -0.003 1.841 11.068", "N -1.593 4.595 11.068", "N 3.179 1.839 11.070", "N 1.587 4.595 11.068", "Ga 1.586 0.920 11.688", "Ga 4.772 0.920 11.687", "Ga -0.003 3.677 11.694", "Ga 3.179 3.679 11.688", "N 1.584 0.919 13.661", "N 4.773 0.919 13.661", "N -0.004 3.678 13.673", "N 3.179 3.681 13.661", "Ga -0.004 1.837 14.283", "Ga -1.598 4.598 14.284", "Ga 3.179 1.840 14.257", "Ga 1.590 4.598 14.283", "N -0.004 1.833 16.275", "N -1.601 4.600 16.275", "N 3.179 1.840 16.225", "N 1.593 4.600 16.275", "Ga 1.603 0.931 16.862", "Ga 4.755 0.930 16.862", "Ga -0.004 3.678 16.869", "Ga 3.179 3.660 16.862", "N 1.708 0.991 18.879", "N 4.650 0.991 18.878", "N -0.004 3.678 18.829", "N 3.179 3.539 18.878", "Ga -0.004 1.859 19.480", "Ga -1.579 4.588 19.480", "Si 3.179 1.840 19.464", "Ga 1.572 4.588 19.480", "N -0.004 1.841 21.413", "N -1.596 4.597 21.413", "N 3.179 1.841 21.244", "N 1.587 4.597 21.412", "Ga 1.586 0.921 22.045", "Ga 4.772 0.921 22.045", "Ga -0.004 3.679 22.067", "Ga 3.178 3.680 22.045", "N 1.628 0.945 23.984", "N 4.731 0.945 23.984", "N -0.004 3.678 23.990", "N 3.179 3.631 23.984", "Ga -0.003 1.841 24.633", "Ga -1.595 4.597 24.633", "Al 3.179 1.840 24.628", "Ga 1.588 4.597 24.633", "N -0.003 1.874 26.576", "N -1.566 4.580 26.576", "N 3.180 1.840 26.505", "N 1.559 4.580 26.576", "Ga 1.594 0.925 27.202", "Ga 4.765 0.925 27.202", "Al -0.003 3.678 27.189", "Ga 3.179 3.670 27.202", "N 1.621 0.941 29.148", "N 4.738 0.941 29.148", "N -0.003 3.678 29.073", "N 3.179 3.639 29.148", "Ga -0.003 1.848 29.763", "Ga -1.588 4.592 29.763", "Al 3.180 1.840 29.764", "Ga 1.581 4.592 29.764", "N -0.003 1.878 31.713", "N -1.561 4.577 31.713", "N 3.180 1.840 31.647", "N 1.555 4.577 31.713", "Ga 1.594 0.924 32.328", "Ga 4.765 0.924 32.328", "Al -0.003 3.677 32.326", "Ga 3.180 3.671 32.328", "N 1.621 0.940 34.279", "N 4.738 0.940 34.279", "N -0.003 3.677 34.212", "N 3.179 3.640 34.279", "Ga -0.003 1.846 34.891", "Ga -1.589 4.593 34.891", "Al 3.180 1.840 34.889", "Ga 1.582 4.593 34.891", "N -0.003 1.877 36.844", "N -1.562 4.577 36.844", "N 3.180 1.839 36.776", "N 1.556 4.577 36.844", "Ga 1.594 0.924 37.453", "Ga 4.766 0.924 37.453", "Al -0.003 3.677 37.452", "Ga 3.180 3.671 37.453", "N 1.621 0.939 39.407", "N 4.739 0.939 39.407", "N -0.003 3.677 39.340", "N 3.180 3.639 39.407", "Ga -0.003 1.846 40.016", "Ga -1.589 4.592 40.016", "Al 3.180 1.839 40.012", "Ga 1.583 4.592 40.016", "N -0.003 1.877 41.971", "N -1.562 4.577 41.971", "N 3.180 1.839 41.900", "N 1.556 4.577 41.971", "Ga 1.595 0.924 42.577", "Ga 4.764 0.924 42.577", "Al -0.003 3.677 42.577", "Ga 3.180 3.669 42.577", "N 1.623 0.940 44.532", "N 4.736 0.940 44.532", "N -0.003 3.677 44.469", "N 3.180 3.636 44.532", "Ga -0.003 1.843 45.135", "Ga -1.590 4.593 45.135", "Al 3.180 1.839 45.144", "Ga 1.585 4.593 45.135"]}, "notes_on_the_results": {"warnings": ["The cell's built-in field acts on any carriers that the dopant frees, so its values depend on the layers' thickness."]}, "run_times": ["r²SCAN relaxation in our DFT code, 23 runs (144 atoms): 77 to 377 s each on 16 vCPUs (AMD EPYC).", "search of the dopant's sites with the learned potential PET-MAD (144 atoms): 132 s on 16 vCPUs (Intel Xeon).", "r²SCAN single point in our DFT code, 27 runs (4 to 144 atoms): 7 to 583 s each on 16 vCPUs (AMD EPYC, Intel Xeon).", "run in our DFT code that needed a larger machine (144 atoms): 211 s on 16 vCPUs (AMD EPYC).", "HSE06 single point in our DFT code (144 atoms): 93 s on 60 vCPUs (AMD EPYC).", "HSE06 single point in our DFT code, 8 runs (144 atoms): 97 to 170 s each on 32 vCPUs (AMD EPYC).", "HSE06 single point in our DFT code, 3 runs (4 to 144 atoms): 9 to 199 s each on 16 vCPUs (AMD EPYC).", "r²SCAN relaxation in our DFT code, 4 runs (432 atoms): 251 to 646 s each on 32 vCPUs (AMD EPYC).", "r²SCAN single point in our DFT code, 4 runs (432 atoms): 668 to 1,151 s each on 60 vCPUs (AMD EPYC, Intel Xeon).", "r²SCAN band edges of a bulk crystal in our DFT code, 4 runs (4 to 16 atoms): 6 to 23 s each on 16 vCPUs (AMD EPYC).", "HSE06 band edges of a bulk crystal in our DFT code, 2 runs (4 to 16 atoms): 10 to 40 s each on 16 vCPUs (AMD EPYC)."]}